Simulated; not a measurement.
{"formula": "BaZnGe", "space_group": "P6_3/mmc", "property": "surface energy and work function", "of": {"face": "(0 0 0 1)", "termination": "half a plane of Ba, with ZnGe at 2.45 Å beneath it as cut"}, "method": {"name": "r²SCAN on a slab", "program": "dft", "known_error": "In our r²SCAN tests, work functions were 0.2 eV too low on average and up to 0.7 (37 faces of 16 crystals), and five elements' mean surface energies within 21% of measurement; compounds' are untested."}, "notes": ["Those differ slightly, which adds to the error of any difference between the runs, and can by itself fail a check.", "The surface stress is rough: in our test on one face of a metal, it went from 0.8 to 1.9 N/m with the mesh and the thickness.", "The cut leaves half of one plane on each side, and a face that ends in a whole plane can have very different values.", "The cut breaks 17.7 Ba–Ge (3.54 Å) and 17.7 Ba–Zn (3.54 Å) bonds per nm², for the two new faces together.", "The slab is bare and stoichiometric. A learned potential (PET-OMat) chose its cut and starting positions, from which r²SCAN relaxed it. A reconstruction may have been missed, and no other thickness was tried."], "caution": "Some of these results are doubtful; see the notes after them.", "values": {"surface_energy_J_per_m2": 0.81, "work_function_eV": 1.28, "tensile_surface_stress_averaged_over_directions_N_per_m": 0.2, "outer_atoms_move_out_from_slab_middle_A": {"Ba": -0.43}}, "structure": {"cell": {"a": 4.424, "c": 9.782}, "sites": [["Ba", "2a", 0, 0, 0], ["Zn", "2c", "1/3", "2/3", 0.25], ["Ge", "2d", "1/3", "2/3", 0.75]], "relaxed_in": "r²SCAN", "starting_structure": "a measured one from the Crystallography Open Database", "slab": {"atoms": 24, "thickness_A": 19.6, "surface_cell": {"a": 4.42, "b": 7.66, "gamma": 90.0}}}, "ground_state": {"method": "r²SCAN", "program": "dft", "energy_above_hull_meV_per_atom": 0, "magnetic_order": "none"}, "notes_on_the_results": {"notes": ["A work function as low as this is doubtful, and the real one is probably higher."]}, "run_times": {"this_property": ["The learned potential PET-OMat, first guess at the structure, which DFT may not use (6 atoms): 6 s on 4 vCPUs (AMD EPYC).", "The learned potential PET-OMat, screening and relaxations of candidate slabs, 3 runs (at most 112 atoms): from 18 s (1 face) to 4.3 min (13 faces) on 16 vCPUs (AMD EPYC), summing to 5.1 min.", "r²SCAN relaxation in a fixed cell, 4 runs (cell with vacuum): from 42 s (30 atoms, 27 k-points, 6 steps) to 1.9 min (24 atoms, 36 k-points, 6 steps) on 16 vCPUs (AMD EPYC), summing to 4.9 min.", "r²SCAN single point, 5 runs: from 22 s (12 atoms, 728 k-points) to 2.0 min (24 atoms, 78 k-points, cell with vacuum) on 16 vCPUs (AMD EPYC), summing to 5.3 min.", "r²SCAN single point, 2 runs (6 atoms): 93 s (1,430 k-points) and 99 s (1,482 k-points) on 4 vCPUs (AMD EPYC).", "r²SCAN single point (24 atoms, 104 k-points, cell with vacuum): 71 s on 16 vCPUs (AMD EPYC).", "Together these used 4.6 vCPU-hours.", "These runs were for 4 cuts of its faces together."]}}